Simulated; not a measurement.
{"formula": "Sr3MnTi2O9", "space_group": "P-3m1", "property": "dielectric response", "method": {"name": "r²SCAN+U (U = 1.7 eV on Mn and 1.4 eV on Ti) finite displacements for the vibrations and the Born charges, by forces and Berry phases, and HSE06 perturbation theory for the electronic permittivity, at 0 K, in its magnetic order and averaged over that order's domains", "program": "dft", "known_error": "In our tests of this method on magnetic insulators in which HSE06 gave a value, most of them with a U, the electronic permittivity was typically 5% from the measured one (12 crystals, whose mean errors reached 10%), and the static one typically 7% (15, many measured at room temperature, whose mean errors reached 21%)."}, "notes": ["Perturbation theory here doesn't take r²SCAN with spin, so the electronic permittivity is HSE06's, on the same structure.", "The indices and the reflectance, at normal incidence, hold well below the gap and above the vibrations, and the polarisability is by Clausius and Mossotti's relation. A single permittivity is a mean over directions, and the single index and the reflectance follow from the mean electronic permittivity. The principal indices are listed lowest first, and the birefringence is their spread.", "Tensors have x along a and y in the plane of a and b, and a Born tensor is that of the atom at its site's listed position, with a row for each direction of the field. An element's sites are numbered in the structure's order.", "The listed frequencies are harmonic, at Γ and transverse, with each degenerate set given once. Stability away from Γ wasn't calculated.", "The remaining notes are on the crystal's structure and ground state.", "In our tests on oxides, the gap in r²SCAN with a U missed measured ones by 0.5 eV on average, and was about as often too wide as too narrow.", "r²SCAN+U can choose the wrong magnetic order, or give one to a crystal that really has none."], "caution": "The crystal's structure or ground state is in some doubt; see the notes after the results.", "structure": {"cell": {"a": 5.473, "c": 6.705}, "sites": [["Sr", "1a", 0, 0, 0], ["Sr", "2d", "1/3", "2/3", 0.3359], ["Mn", "1b", 0, 0, 0.5], ["Ti", "2d", "1/3", "2/3", 0.8301], ["O", "3e", 0.5, 0, 0], ["O", "6i", 0.1639, 0.8361, 0.6634]], "relaxed_in": "r²SCAN+U (U = 1.7 eV on Mn and 1.4 eV on Ti)", "starting_structure": "a calculated one from the Alexandria database"}, "values": {"static_permittivity": 75.5, "electronic_permittivity": 5.52, "ionic_permittivity": 70.0, "refractive_index": 2.35, "principal_refractive_indices": [2.349, 2.35, 2.35], "birefringence": 0.001, "reflectance_below_the_gap": 0.162, "electronic_polarisability_Å3_per_formula_unit": 25.0, "static_permittivity_tensor": [[75.1, 0, 0], [0, 75.1, 0], [0, 0, 76.3]], "electronic_permittivity_tensor": [[5.52, 0, 0], [0, 5.52, 0], [0, 0, 5.52]], "born_charges_e": [{"site": "Sr1", "mean": 2.54, "tensor": [[2.49, 0, 0], [0, 2.49, 0], [0, 0, 2.63]]}, {"site": "Sr2", "mean": 2.52, "tensor": [[2.54, 0, 0], [0, 2.54, 0], [0, 0, 2.47]]}, {"site": "Mn", "mean": 5.37, "tensor": [[5.45, 0, 0], [0, 5.45, 0], [0, 0, 5.22]]}, {"site": "Ti", "mean": 7.31, "tensor": [[7.27, 0, 0], [0, 7.27, 0], [0, 0, 7.4]]}, {"site": "O1", "mean": -3.26, "tensor": [[-1.97, 0, 0], [0, -4.45, -1.82], [0, -1.9, -3.36]]}, {"site": "O2", "mean": -2.97, "tensor": [[-3.62, 1.1, -1.53], [1.1, -2.36, 0.88], [-1.49, 0.86, -2.92]]}], "infrared_active_frequencies_cm-1": [118, 129, 150, 155, 162, 214, 221, 286, 363, 387, 432, 476, 513, 538, 540, 830], "permittivity_that_each_adds": [5.03, 3.26, 18.7, 7.45, 1.43, 21.5, 10.4, 0.0, 0.16, 0.21, 0.01, 0.02, 0.0, 1.24, 0.58, 0.0], "other_optical_frequencies_cm-1": [127, 129, 150, 160, 163, 287, 372, 375, 423, 477, 547, 796], "highest_polar_longitudinal_frequency_cm-1": 836}, "ground_state": {"method": "r²SCAN+U", "program": "dft", "energy_above_hull_meV_per_atom": 0, "magnetic_order": "antiferromagnetic"}, "notes_on_the_results": {"notes": ["Of the 70.0 that the ions add to the mean permittivity, 21.5 comes from the vibration at 214 cm⁻¹ (kinetic energy 63% Ti, 21% O and 11% Sr), 18.7 from that at 150 cm⁻¹ (69% O and 29% Sr) and 10.4 from that at 221 cm⁻¹ (56% Ti, 22% O and 13% Sr). The lowest vibration that adds 0.1 or more is at 118 cm⁻¹ (87% Sr), and adds 5.03. The polar vibrations' mean frequency, weighted by what each adds and taken over inverse squares, is 169 cm⁻¹.", "The lowest optical vibration's kinetic energy is 87% Sr, and the highest one's 96% O.", "The structure's symmetry forbids piezoelectricity.", "For comparison, the crystal was relaxed again and calculated wholly in PBEsol, with a U of 3.9 eV on Mn. Its volume there is 1.3% smaller. Its gap on the k-mesh is then 1.91 eV. That gives a mean electronic permittivity of 6.81 and a static one of 71.5, with the lowest vibration at 113 cm⁻¹. That relaxation, and any run in PBEsol with phonons or Berry phases, count in this record's times, but not in its values.", "The remaining notes are on the crystal's structure and ground state.", "A non-collinear magnetic order, of which none was calculated, is likely to be lower."]}, "run_times": {"this_property": ["r²SCAN+U finite-difference Γ-point phonons with their ground state (30 atoms, 48 k-points, spin-polarised): 8.2 min on 16 vCPUs (AMD EPYC).", "r²SCAN+U single point with Berry-phase polarisation, 28 runs (30 atoms, 90 k-points, spin-polarised): 21 to 64 s each on 16 vCPUs (AMD EPYC), summing to 22 min.", "HSE06 single point (30 atoms, 18 k-points, spin-polarised): 38 s on 16 vCPUs (AMD EPYC).", "HSE06 DFPT permittivity and Born charges with their ground state (30 atoms, 18 k-points, further k-points of its own for the field's response, spin-polarised): 5.8 min on 32 vCPUs (AMD EPYC).", "PBEsol+U single point (30 atoms, 32 k-points, spin-polarised): 21 s on 4 vCPUs (AMD EPYC).", "PBEsol+U single point (30 atoms, 120 k-points, spin-polarised): 22 s on 16 vCPUs (AMD EPYC).", "PBEsol+U relaxation (30 atoms, 32 k-points, spin-polarised, 6 steps): 15 s on 16 vCPUs (AMD EPYC).", "PBEsol+U single point with band energies, 2 runs (30 atoms, 120 k-points, spin-polarised): 26 s (bands at 38 k-points) and 41 s (bands at 75 k-points) on 16 vCPUs (AMD EPYC).", "PBEsol+U DFPT Γ-point phonons, permittivity and Born charges with their ground state (30 atoms, 48 k-points, further k-points of its own for the field's response, spin-polarised): 3.9 min on 16 vCPUs (AMD EPYC).", "Together these used 13 vCPU-hours."]}}